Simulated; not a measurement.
{"film": "amorphous In–Ga–Zn oxide (In:Ga:Zn = 2:1:3)", "defect": "one H in an oxygen vacancy", "method": "Plane-wave PAW DFT in VASP 6.6.1, with the potentials In_d, Ga_d_GW, Zn, O and H, at 450 eV, in a periodic amorphous cell of about 72 metal atoms, made self-consistent at the one k-point (¼, ¼, ¼). Each run begins with a rough one in PBEsol, which in a charged cell gives a BRMIX warning, as it starts from neutral atoms. Every run is a single point at a structure that r²SCAN relaxed in our DFT code, in a cell that a learned potential had quenched. A defect's structure is a minimum from a search about one site. It needn't be the lowest there, nor its charge the stable one. The cell has one defect for about 100 O, and a uniform background cancels any charge. Its O are matched to the perfect film's by the least movement, which also names any vacant site, and a distance from the defect is from the nearest of that site and its H. r²SCAN and LAK are meta-GGAs, and HSE06 is a screened hybrid. A quadrupole coupling, as NMR sees it, is C_Q = eQV_zz/h, where V_zz is the largest principal value in size of the electric field gradient at the nucleus, with the atoms at rest and no spin. η is that tensor's asymmetry, from 0 to 1, and near 1 the sign of C_Q means little. Q is 2.85783 for ²H, −25.58 for ¹⁷O, 772 for ¹¹⁵In, 107 for ⁷¹Ga and 122 for ⁶⁷Zn, in mb (Pyykkö, Mol. Phys. 116, 1328, 2018), the last good to 8%. The cores are frozen, so their polarisation is left out. The atoms described are any H, any hydroxyl's O, the nearest metal to any H on metal and, where electrons are trapped, the nearby metal or pair of metals whose spheres gain most s electrons in r²SCAN. Beside an H, those must also match the metals that hold the electrons in our DFT code. If that leaves no O or no metal, the most changed one is added, which is that within 4 Å whose 1s level the defect moves most, up or down. In, Ga and Zn count as bonded to O within 2.65, 2.35 and 2.5 Å, and to H within 2.45, 2.2 and 2.25, and H to O within 1.3.", "film's_making": "The film is modelled by 7 cubic, periodic and stoichiometric cells of 162 atoms, with no surface and no hydrogen of their own. A learned potential cooled each from a melt, at 10 K/ps from 1,900 to 700 K, at no pressure. 3 more of this film's cells were dropped for beginning to crystallise. r²SCAN relaxed the cells to zero pressure, though a cube keeps a shear stress of about 1 GPa, and aged them: it put a vacancy (neutral, and +2) or a proton at each O, or a hydride beside each metal atom, relaxed, undid that and relaxed again, and kept any form that was over 0.04 eV lower with no O–O or metal–metal bond. A wider search can still find lower ones. A sputtered or ALD film isn't made so, and its structure may differ.", "known_errors": "Against PySCF's r²SCAN with all electrons in 11 small molecules, the gradients at In, Ga and Zn were on average 10 to 12% too small with the usual potentials, and 2 to 4% with semicore ones, which free the next s and p shells. With either they were about 4% too small at O, and 3% too large at H. In four cells of amorphous InGaZnO₄, semicore potentials raised In's by 10%, Ga's by 9% and Zn's by 4%. No value here is corrected for that. In five defects' cells with the usual potentials, a cutoff of 600 eV or four k-points moved an element's in r²SCAN by under 1% on average. No larger cell was tried, and no second code has repeated a film.", "lab_check": "Against seven measured couplings of Zn, Ga and O in crystalline oxides and hydroxides, r²SCAN's median miss was 20%, which misses our bar of 15%, LAK's 20% and HSE06's 18%. r²SCAN's were 20 to 26% too small at three Ga, 43% at the one Zn, and up to 17% too large at three O. With semicore potentials, which we tried afterwards, its median miss was 18%. We found none at In or H, or in a film.", "series": "Quadrupole couplings: single H atoms in oxygen vacancies in amorphous In–Ga–Zn oxide (In:Ga:Zn = 2:1:3)", "cell": {"name": "cell 1, site 112", "atoms_with_no_defect": "In24 Ga12 Zn36 O90", "side_Å": 12.56, "film's_density_g/cm³": 6.06}, "charge": "+1", "hydrogen_is": "H on metal", "metals_about_the_vacant_site_in_the_perfect_film": "In2GaZn", "atoms_within_4_Å_of_the_defect_or_described_below,_by_their_numbers_in_this_cell,_xyz_in_Å": "the vacant site: 0.24 -0.07 0.19; H 161: 0.00 0.00 0.00; In 9: -1.00 0.80 -1.32; In 3: 0.10 -2.34 -0.02; Ga 34: -1.06 0.26 2.05; O 129: -0.62 -1.54 1.89; O 98: -0.88 -1.90 -1.83; O 150: -2.03 1.58 1.16; O 95: 0.30 1.16 2.81; O 100: 2.59 -1.11 -1.20; O 157: 0.51 0.46 -2.87; Zn 54: 3.10 0.57 -0.35; O 133: -0.16 2.85 -1.21; O 103: -2.90 -0.17 -1.43; Zn 44: 2.21 0.66 2.83; Ga 30: 2.25 -0.09 -2.73; O 148: 3.39 1.12 1.39; O 80: 1.67 -3.26 1.01; Zn 36: 1.63 2.62 -1.95; Zn 68: 0.87 -1.92 3.33; Ga 33: -2.73 -1.98 -1.56; Zn 45: -1.21 3.19 1.92; O 156: 2.76 -1.27 3.04", "nuclei": [{"nucleus": "²H of atom 161", "is": "an H on metal", "neighbours_(and_how_many_O_each_metal_has)": "In at 1.84 Å (4 O), In at 2.34 Å (5 O); nearest O at 2.51 and 2.78 Å", "C_Q_MHz": {"r²SCAN": 0.039, "LAK": 0.041, "HSE06": 0.04}, "η": {"r²SCAN": 0.2, "LAK": 0.2, "HSE06": 0.21}}, {"nucleus": "¹⁷O of atom 129", "is": "the most changed O within 4 Å", "neighbours_(and_how_many_O_each_metal_has)": "Ga at 1.86 Å (4 O), Zn at 2.11 Å (4 O), Zn at 2.13 Å (4 O), In at 2.19 Å (5 O)", "from_the_defect_Å": 2.4, "in_the_perfect_film": "Ga at 1.89 Å (5 O), Zn at 2.02 Å (4 O), Zn at 2.06 Å (4 O), In at 2.20 Å (6 O)", "moved_from_there_Å": 0.18, "in_the_perfect_film_in_r²SCAN": {"C_Q_MHz": 1.31, "η": 0.93}, "C_Q_MHz": {"r²SCAN": -1.93, "LAK": -1.81, "HSE06": -2.06}, "η": {"r²SCAN": 0.48, "LAK": 0.48, "HSE06": 0.47}}, {"nucleus": "¹¹⁵In of atom 9", "is": "the nearest metal to an H on metal", "neighbours": "O at 2.14, 2.19, 2.21 and 2.27 Å; H at 1.84 Å; nearest metal Ga at 3.13 Å", "from_the_defect_Å": 1.84, "in_the_perfect_film": "O at 2.14, 2.14, 2.20, 2.22 and 2.28 Å; nearest metal Ga at 3.13 Å", "moved_from_there_Å": 0.03, "in_the_perfect_film_in_r²SCAN": {"C_Q_MHz": 223, "η": 0.43}, "C_Q_MHz": {"r²SCAN": 258, "LAK": 255, "HSE06": 271}, "η": {"r²SCAN": 0.43, "LAK": 0.44, "HSE06": 0.41}}], "other_atoms_within_4_Å": {"columns": "the atom (and its neighbours), its distance from the defect in Å, C_Q in MHz in the perfect film in r²SCAN, the same here in r²SCAN, LAK and HSE06, and η here in r²SCAN", "rows": ["In 3 (5 O and 1 H, was 6 O) 2.28 226 -265 -263 -281 0.96", "Ga 34 (4 O, was 5 O) 2.29 18.6 24.5 24.7 25.3 0.32", "O 98 (In2Ga) 2.78 4.20 4.70 4.51 4.86 0.24", "O 150 (GaZn2) 2.82 -1.99 2.20 2.13 2.26 0.86", "O 95 (InGaZn) 2.89 4.64 4.56 4.37 4.69 0.17", "O 100 (InGaZn) 2.93 2.87 -2.25 -2.11 -2.36 0.47", "O 157 (In2Ga) 2.96 -5.09 -5.11 -4.93 -5.28 0.76", "Zn 54 (4 O, was 3 O) 2.99 53.8 -28.8 -28.9 -30.4 0.74", "O 133 (In2GaZn) 3.10 1.64 -1.63 -1.50 -1.76 0.89", "O 103 (InGaZn) 3.24 4.73 4.46 4.08 4.73 0.82", "Zn 44 (4 O) 3.38 18.7 21.4 21.8 21.6 0.57", "Ga 30 (4 O) 3.54 -5.2 13.6 13.8 14.3 0.93", "O 148 (InZn3) 3.58 2.28 -1.87 -1.82 -1.88 0.10", "O 80 (In2Ga2) 3.59 1.37 -1.59 1.52 -1.75 0.98", "Zn 36 (4 O) 3.65 -33.7 -32.5 -32.9 -33.9 0.56", "Zn 68 (4 O) 3.69 13.4 13.0 13.3 13.1 0.95", "Ga 33 (4 O) 3.72 -19.6 -19.5 -19.5 -20.2 0.20", "Zn 45 (4 O) 3.92 18.4 -17.9 -18.1 -18.6 0.96", "O 156 (In2Zn2) 3.99 3.04 3.25 3.06 3.43 0.57"]}, "run_times": ["r²SCAN ground state, with core levels and field gradients, in VASP, 2 runs (162 atoms): 522 to 709 s each on 16 vCPUs (AMD EPYC).", "LAK ground state, with core levels and field gradients, in VASP (162 atoms): 687 s on 16 vCPUs (AMD EPYC).", "HSE06 ground state, with core levels and field gradients, in VASP (162 atoms): 2,746 s on 16 vCPUs (Intel Xeon)."]}